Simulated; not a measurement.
{"material": "Bi(0001) on TiO₂(001) (brookite structure)", "family": "metal films on oxides and halides", "design": {"metal": "Bi(0001)", "substrate": "brookite-TiO2(001)"}, "interface": "Bi(0001) on TiO₂(001) (brookite structure)", "metal_structure": "α-arsenic", "model": "A clean film on a clean face, at 0 K. It is strained to a common cell with at least six of its atoms to a layer, and never to a smaller one or a multiple of that, even where the two lattices match, so it usually meets the face at many different sites. The work of adhesion is the work to part them, or twice the metal's surface energy if that is less. The contact angle follows from it by the Young–Dupré equation.", "method": "r²SCAN+rVV10 with PAW at 450 eV, in the DFT code. The learned potential PET-MAD searched for the face's reconstruction and the film's placing, and DFT relaxed the lowest that it found, with the ceramic's lower half held and the film's outer layers rigid. There is no dipole correction. Each material's crystal and surface energy, and an insulator's band edges, were calculated once beforehand, and aren't among this design's timed runs.", "check_against_measurements": {"summary": "The work of adhesion was compared with published wetting, mostly read at second hand (Harding 1970, Ogino 1973, Li 1992, Gladkikh 2015, and others). Nearly all is of liquid drops, whose works were divided by 0.78, the median ratio of the liquids' measured tensions to the calculated surface energies. On 46 pairs, changes were 0.73 J/m² off, against 0.84 for predicting none, but changes of substrate alone were no better than predicting none, and Fe, Co and Ni on silica came out about 1 J/m² too low. So the least change is supported only for a change of metal. A single contact angle, fitted to all pairs, does better, at 0.60. Pairs that reacted in the laboratory were left out, though some are allowed here, such as Ti on MgO. The angle was not scored, and the height and the barrier are unchecked. Three pairs that were found later, on Y₂O₃ and BaTiO₃, were missed by 0.4 to 0.6 J/m², and leave those figures nearly as they are. Only 16 of the listed crystals were compared, so the rest are unchecked, as are films of Sb, Bi and compounds.", "properties": {"work of adhesion": {"bar": "missed, with an error in a change of 0.73 J/m² where at most 0.45 was allowed, and 73% of signs right where 80% were needed", "least_change_taken_as_resolved": "0.8 J/m²"}}, "failed": {"a work of adhesion's change between two substrates": "an error in a change of 0.68 J/m², against a bar of 0.45 and 0.60 for predicting no change"}}, "warnings": ["A barrier below about 1 eV may be no barrier at all, since r²SCAN's Fermi level stops near its own conduction edge, which lies up to 0.8 eV below HSE06's.", "There is no Hubbard U, and no spin unless the metal is a magnet, so electrons that pass to the oxide's cations are poorly described.", "There is no spin–orbit coupling, which weakens the bonds of metallic bismuth, and lowers the conduction edge of a compound of lead or bismuth."], "work_of_adhesion_J_per_m2": 0.33, "work_to_part_J_per_m2": 0.33, "work_to_part_before_sides_relax_J_per_m2": 0.38, "work_to_part_by_PET_MAD_J_per_m2": 0.18, "given_back_as_sides_relax_J_per_m2": {"film": 0.01, "ceramic": 0.04}, "contact_angle_degrees": 86, "metal_surface_energy_J_per_m2": 0.31, "ceramic_surface_energy_mean_of_both_faces_J_per_m2": 1.31, "first_layer_above_highest_ceramic_atom_angstrom": 2.53, "first_layer_to_nearest_ceramic_atom": {"Bi–O": {"least_angstrom": 2.9, "mean_angstrom": 3.12, "film_atoms": 8, "film_atoms_near_the_least": 6, "near_means_within_angstrom": 0.35}, "Bi–Ti": {"least_angstrom": 3.17, "mean_angstrom": 3.75, "film_atoms": 8, "film_atoms_near_the_least": 2, "near_means_within_angstrom": 0.35}}, "in_the_top_angstrom_of_a_cell_of_the_bare_face": "4 O and 2 Ti", "area_angstrom2": 140.9, "film_principal_strains": [0.0142, -0.0189], "angle_as_laid_between_film_shortest_in_plane_bond_and_face_shortest_repeat_degrees": 30.8, "k_mesh": [3, 2, 1], "electron_barrier_with_HSE06_edges_eV": 0.57, "ceramic_HSE06_gap_on_its_mesh_eV": 3.87, "barrier_range_over_the_middle_atoms_eV": 0.57, "barrier_definition": "The bulk's HSE06 conduction edge, lined up on the electrostatic potential at the slab's middle atoms, less the slab's r²SCAN+rVV10 Fermi level. The range is the span of those atoms' line-ups. That span is between single sites of a thin, relaxed slab, and isn't the mean's error. In 173 test designs the innermost atoms alone moved the mean by at most about 0.25 eV.", "bulk_HSE06_and_r2SCAN_edges_seconds_on_16_CPUs": 169, "crystals": ["TiO₂ is indexed in Pbca, with a = 5.121 Å, b = 9.170 Å, c = 5.443 Å, as DFT relaxed it. It started from the Crystallography Open Database's entry 9009087, which PET-MAD relaxed first.", "Bi is indexed in R-3m, with a = 4.521 Å, c = 12.034 Å, as DFT relaxed it. It started from the Crystallography Open Database's entry 9009658, which PET-MAD relaxed first."], "structure_relaxed_by_PET_MAD": {"cell_angstrom": [[0.0, 9.17, 0.0], [-15.364, 0.0, 0.0], [0.0, 0.0, 33.746]], "elements": ["O", "O", "O", "O", "O", "O", "O", "O", "O", "O", "O", "O", "Ti", "Ti", "Ti", "Ti", "Ti", "Ti", "Ti", "Ti", "Ti", "Ti", "Ti", "Ti", "O", "O", "O", "O", "O", "O", "O", "O", "O", "O", "O", "O", "O", "O", "O", "O", "O", "O", "O", "O", "O", "O", "O", "O", "Ti", "Ti", "Ti", "Ti", "Ti", "Ti", "Ti", "Ti", "Ti", "Ti", "Ti", "Ti", "O", "O", "O", "O", "O", "O", "O", "O", "O", "O", "O", "O", "O", "O", "O", "O", "O", "O", "O", "O", "O", "O", "O", "O", "Ti", "Ti", "Ti", "Ti", "Ti", "Ti", "Ti", "Ti", "Ti", "Ti", "Ti", "Ti", "O", "O", "O", "O", "O", "O", "O", "O", "O", "O", "O", "O", "O", "O", "O", "O", "O", "O", "O", "O", "O", "O", "O", "O", "Ti", "Ti", "Ti", "Ti", "Ti", "Ti", "Ti", "Ti", "Ti", "Ti", "Ti", "Ti", "O", "O", "O", "O", "O", "O", "O", "O", "O", "O", "O", "O", "Bi", "Bi", "Bi", "Bi", "Bi", "Bi", "Bi", "Bi", "Bi", "Bi", "Bi", "Bi", "Bi", "Bi", "Bi", "Bi", "Bi", "Bi", "Bi", "Bi", "Bi", "Bi", "Bi", "Bi", "Bi", "Bi", "Bi", "Bi", "Bi", "Bi", "Bi", "Bi", "Bi", "Bi", "Bi", "Bi", "Bi", "Bi", "Bi", "Bi", "Bi", "Bi", "Bi", "Bi", "Bi", "Bi", "Bi", "Bi"], "positions_angstrom": [[-9.666, 4.658, 5.5], [-4.545, 4.658, 5.5], [-14.787, 4.658, 5.5], [-8.257, 0.072, 5.5], [-3.136, 0.072, 5.5], [-13.378, 0.072, 5.5], [-7.317, 6.68, 5.737], [-2.196, 6.68, 5.737], [-12.438, 6.68, 5.737], [-5.485, 2.095, 5.736], [-0.364, 2.095, 5.736], [-10.606, 2.095, 5.736], [-7.043, 1.218, 6.2], [-1.922, 1.218, 6.2], [-12.164, 1.218, 6.2], [-5.759, 5.803, 6.2], [-0.638, 5.803, 6.2], [-10.88, 5.803, 6.2], [-8.171, 7.882, 6.796], [-3.05, 7.882, 6.796], [-13.292, 7.882, 6.796], [-9.753, 3.297, 6.796], [-4.632, 3.297, 6.796], [-14.874, 3.297, 6.796], [-8.009, 2.518, 7.031], [-2.888, 2.518, 7.031], [-13.13, 2.518, 7.031], [-9.914, 7.103, 7.031], [-4.793, 7.103, 7.031], [-15.035, 7.103, 7.031], [-6.137, 4.498, 7.357], [-1.016, 4.498, 7.357], [-11.258, 4.498, 7.357], [-6.665, 9.082, 7.356], [-1.544, 9.082, 7.356], [-11.786, 9.082, 7.356], [-8.662, 4.518, 8.391], [-3.541, 4.518, 8.391], [-13.784, 4.518, 8.391], [-9.261, 9.103, 8.391], [-4.14, 9.103, 8.391], [-14.382, 9.103, 8.391], [-5.39, 2.433, 8.517], [-0.268, 2.433, 8.517], [-10.511, 2.433, 8.517], [-7.413, 7.018, 8.518], [-2.292, 7.018, 8.518], [-12.535, 7.018, 8.518], [-5.738, 8.009, 8.71], [-0.617, 8.009, 8.71], [-10.86, 8.009, 8.71], [-7.064, 3.425, 8.71], [-1.943, 3.425, 8.71], [-12.186, 3.425, 8.71], [-9.533, 1.182, 9.699], [-4.412, 1.182, 9.699], [-14.654, 1.182, 9.699], [-8.391, 5.767, 9.699], [-3.27, 5.767, 9.699], [-13.512, 5.767, 9.699], [-10.06, 6.699, 9.786], [-4.939, 6.699, 9.786], [-15.182, 6.699, 9.786], [-7.864, 2.114, 9.786], [-2.742, 2.114, 9.786], [-12.985, 2.114, 9.786], [-6.741, 4.675, 9.997], [-1.62, 4.675, 9.997], [-11.862, 4.675, 9.997], [-6.062, 0.09, 9.997], [-0.941, 0.09, 9.997], [-11.183, 0.09, 9.997], [-9.321, 4.659, 11.112], [-4.197, 4.664, 11.105], [-14.438, 4.66, 11.114], [-8.608, 0.08, 11.118], [-3.481, 0.073, 11.109], [-13.73, 0.076, 11.107], [-7.459, 6.706, 11.315], [-2.336, 6.697, 11.312], [-12.58, 6.696, 11.302], [-5.342, 2.114, 11.302], [-0.223, 2.115, 11.309], [-10.469, 2.114, 11.314], [-6.996, 1.186, 11.439], [-1.874, 1.185, 11.436], [-12.117, 1.18, 11.435], [-5.811, 5.774, 11.435], [-0.687, 5.764, 11.438], [-10.925, 5.768, 11.441], [-8.268, 8.009, 12.396], [-3.136, 8.004, 12.385], [-13.392, 7.992, 12.374], [-9.655, 3.413, 12.389], [-4.543, 3.42, 12.376], [-14.779, 3.414, 12.387], [-7.973, 2.41, 12.62], [-2.865, 2.39, 12.642], [-13.108, 2.384, 12.663], [-9.944, 6.992, 12.624], [-4.813, 6.974, 12.66], [-15.065, 6.976, 12.653], [-6.114, 4.504, 12.725], [-0.995, 4.495, 12.734], [-11.236, 4.494, 12.742], [-6.687, 9.088, 12.741], [-1.565, 9.087, 12.736], [-11.811, 9.077, 12.726], [-8.714, 4.477, 13.767], [-3.596, 4.474, 13.755], [-13.839, 4.47, 13.773], [-9.216, 9.068, 13.791], [-4.087, 9.056, 13.762], [-14.323, 9.053, 13.762], [-5.469, 2.505, 14.077], [-0.354, 2.495, 14.092], [-10.585, 2.494, 14.117], [-7.332, 7.089, 14.104], [-2.201, 7.092, 14.103], [-12.468, 7.076, 14.07], [-5.589, 7.858, 14.303], [-0.46, 7.863, 14.316], [-10.734, 7.87, 14.292], [-7.21, 3.28, 14.3], [-2.094, 3.271, 14.297], [-12.323, 3.284, 14.306], [-9.613, 1.201, 14.95], [-4.477, 1.217, 14.882], [-14.697, 1.217, 14.886], [-8.332, 5.794, 14.909], [-3.21, 5.797, 14.886], [-13.455, 5.8, 14.897], [-9.896, 6.661, 15.381], [-4.745, 6.675, 15.436], [-14.994, 6.668, 15.434], [-8.028, 2.072, 15.385], [-2.936, 2.077, 15.417], [-13.171, 2.103, 15.44], [-7.123, 4.644, 15.631], [-2.013, 4.638, 15.619], [-12.248, 4.654, 15.639], [-5.671, 0.071, 15.635], [-0.523, 0.073, 15.642], [-10.858, 0.037, 15.615], [-13.133, 12.736, 18.332], [-13.128, 8.162, 18.297], [-9.281, 10.441, 18.399], [-5.404, 12.757, 18.327], [-9.26, 5.845, 18.404], [-5.408, 8.129, 18.367], [-16.982, 10.477, 18.377], [-16.966, 5.917, 18.417], [-14.379, 10.434, 19.941], [-14.346, 5.89, 19.947], [-10.569, 8.146, 19.93], [-6.656, 10.458, 19.921], [-10.568, 12.732, 19.971], [-6.667, 5.831, 19.979], [-18.214, 8.204, 20.029], [-18.214, 12.779, 19.981], [-15.548, 12.737, 22.622], [-15.548, 8.152, 22.622], [-11.707, 10.444, 22.622], [-7.866, 12.737, 22.622], [-11.707, 5.86, 22.622], [-7.866, 8.152, 22.622], [-4.025, 10.444, 22.622], [-4.025, 5.86, 22.622], [-12.987, 12.737, 24.234], [-12.987, 8.152, 24.234], [-9.146, 10.444, 24.234], [-5.305, 12.737, 24.234], [-9.146, 5.86, 24.234], [-5.305, 8.152, 24.234], [-16.828, 10.444, 24.234], [-16.828, 5.86, 24.234], [-14.267, 10.444, 26.633], [-14.267, 5.86, 26.633], [-10.426, 8.152, 26.633], [-6.586, 10.444, 26.633], [-10.426, 12.737, 26.633], [-6.586, 5.86, 26.633], [-18.108, 8.152, 26.633], [-18.108, 12.737, 26.633], [-15.548, 12.737, 28.246], [-15.548, 8.152, 28.246], [-11.707, 10.444, 28.246], [-7.866, 12.737, 28.246], [-11.707, 5.86, 28.246], [-7.866, 8.152, 28.246], [-4.025, 10.444, 28.246], [-4.025, 5.86, 28.246]]}, "structure_relaxed_by_DFT": {"cell_angstrom": [[0.0, 9.17, 0.0], [-15.364, 0.0, 0.0], [0.0, 0.0, 33.746]], "elements": ["O", "O", "O", "O", "O", "O", "O", "O", "O", "O", "O", "O", "Ti", "Ti", "Ti", "Ti", "Ti", "Ti", "Ti", "Ti", "Ti", "Ti", "Ti", "Ti", "O", "O", "O", "O", "O", "O", "O", "O", "O", "O", "O", "O", "O", "O", "O", "O", "O", "O", "O", "O", "O", "O", "O", "O", "Ti", "Ti", "Ti", "Ti", "Ti", "Ti", "Ti", "Ti", "Ti", "Ti", "Ti", "Ti", "O", "O", "O", "O", "O", "O", "O", "O", "O", "O", "O", "O", "O", "O", "O", "O", "O", "O", "O", "O", "O", "O", "O", "O", "Ti", "Ti", "Ti", "Ti", "Ti", "Ti", "Ti", "Ti", "Ti", "Ti", "Ti", "Ti", "O", "O", "O", "O", "O", "O", "O", "O", "O", "O", "O", "O", "O", "O", "O", "O", "O", "O", "O", "O", "O", "O", "O", "O", "Ti", "Ti", "Ti", "Ti", "Ti", "Ti", "Ti", "Ti", "Ti", "Ti", "Ti", "Ti", "O", "O", "O", "O", "O", "O", "O", "O", "O", "O", "O", "O", "Bi", "Bi", "Bi", "Bi", "Bi", "Bi", "Bi", "Bi", "Bi", "Bi", "Bi", "Bi", "Bi", "Bi", "Bi", "Bi", "Bi", "Bi", "Bi", "Bi", "Bi", "Bi", "Bi", "Bi", "Bi", "Bi", "Bi", "Bi", "Bi", "Bi", "Bi", "Bi", "Bi", "Bi", "Bi", "Bi", "Bi", "Bi", "Bi", "Bi", "Bi", "Bi", "Bi", "Bi", "Bi", "Bi", "Bi", "Bi"], "positions_angstrom": [[-9.666, 4.658, 5.5], [-4.545, 4.658, 5.5], [-14.787, 4.658, 5.5], [-8.257, 0.072, 5.5], [-3.136, 0.072, 5.5], [-13.378, 0.072, 5.5], [-7.317, 6.68, 5.737], [-2.196, 6.68, 5.737], [-12.438, 6.68, 5.737], [-5.485, 2.095, 5.736], [-0.364, 2.095, 5.736], [-10.606, 2.095, 5.736], [-7.043, 1.218, 6.2], [-1.922, 1.218, 6.2], [-12.164, 1.218, 6.2], [-5.759, 5.803, 6.2], [-0.638, 5.803, 6.2], [-10.88, 5.803, 6.2], [-8.171, 7.882, 6.796], [-3.05, 7.882, 6.796], [-13.292, 7.882, 6.796], [-9.753, 3.297, 6.796], [-4.632, 3.297, 6.796], [-14.874, 3.297, 6.796], [-8.009, 2.518, 7.031], [-2.888, 2.518, 7.031], [-13.13, 2.518, 7.031], [-9.914, 7.103, 7.031], [-4.793, 7.103, 7.031], [-15.035, 7.103, 7.031], [-6.137, 4.498, 7.357], [-1.016, 4.498, 7.357], [-11.258, 4.498, 7.357], [-6.665, 9.082, 7.356], [-1.544, 9.082, 7.356], [-11.786, 9.082, 7.356], [-8.662, 4.518, 8.391], [-3.541, 4.518, 8.391], [-13.784, 4.518, 8.391], [-9.261, 9.103, 8.391], [-4.14, 9.103, 8.391], [-14.382, 9.103, 8.391], [-5.39, 2.433, 8.517], [-0.268, 2.433, 8.517], [-10.511, 2.433, 8.517], [-7.413, 7.018, 8.518], [-2.292, 7.018, 8.518], [-12.535, 7.018, 8.518], [-5.738, 8.009, 8.71], [-0.617, 8.009, 8.71], [-10.86, 8.009, 8.71], [-7.064, 3.425, 8.71], [-1.943, 3.425, 8.71], [-12.186, 3.425, 8.71], [-9.533, 1.182, 9.699], [-4.412, 1.182, 9.699], [-14.654, 1.182, 9.699], [-8.391, 5.767, 9.699], [-3.27, 5.767, 9.699], [-13.512, 5.767, 9.699], [-10.06, 6.699, 9.786], [-4.939, 6.699, 9.786], [-15.182, 6.699, 9.786], [-7.864, 2.114, 9.786], [-2.742, 2.114, 9.786], [-12.985, 2.114, 9.786], [-6.741, 4.675, 9.997], [-1.62, 4.675, 9.997], [-11.862, 4.675, 9.997], [-6.062, 0.09, 9.997], [-0.941, 0.09, 9.997], [-11.183, 0.09, 9.997], [-9.31, 4.675, 11.114], [-4.19, 4.675, 11.09], [-14.434, 4.667, 11.1], [-8.617, 0.093, 11.118], [-3.486, 0.079, 11.095], [-13.738, 0.089, 11.086], [-7.47, 6.712, 11.322], [-2.345, 6.701, 11.308], [-12.592, 6.701, 11.288], [-5.335, 2.118, 11.292], [-0.216, 2.119, 11.306], [-10.461, 2.125, 11.32], [-6.997, 1.187, 11.454], [-1.867, 1.187, 11.443], [-12.108, 1.196, 11.438], [-5.822, 5.786, 11.44], [-0.696, 5.768, 11.444], [-10.926, 5.772, 11.451], [-8.312, 8.008, 12.416], [-3.171, 8.002, 12.384], [-13.423, 7.988, 12.355], [-9.615, 3.417, 12.41], [-4.517, 3.416, 12.363], [-14.749, 3.414, 12.385], [-7.949, 2.454, 12.545], [-2.839, 2.423, 12.578], [-13.081, 2.42, 12.6], [-9.981, 7.04, 12.536], [-4.844, 7.006, 12.594], [-15.098, 7.008, 12.586], [-6.105, 4.51, 12.718], [-0.986, 4.496, 12.731], [-11.233, 4.504, 12.744], [-6.696, 9.089, 12.745], [-1.579, 9.09, 12.738], [-11.827, 9.084, 12.713], [-8.719, 4.498, 13.811], [-3.587, 4.491, 13.746], [-13.828, 4.492, 13.763], [-9.211, 9.076, 13.819], [-4.104, 9.074, 13.746], [-14.341, 9.074, 13.732], [-5.425, 2.504, 14.033], [-0.314, 2.49, 14.072], [-10.539, 2.509, 14.116], [-7.384, 7.089, 14.126], [-2.24, 7.086, 14.083], [-12.527, 7.079, 14.03], [-5.643, 7.888, 14.281], [-0.501, 7.891, 14.295], [-10.797, 7.944, 14.264], [-7.156, 3.352, 14.287], [-2.054, 3.289, 14.274], [-12.266, 3.327, 14.279], [-9.595, 1.213, 15.005], [-4.484, 1.224, 14.889], [-14.674, 1.212, 14.892], [-8.355, 5.802, 15.002], [-3.213, 5.789, 14.908], [-13.454, 5.807, 14.913], [-9.963, 6.692, 15.262], [-4.763, 6.69, 15.363], [-15.034, 6.663, 15.355], [-7.985, 2.102, 15.285], [-2.91, 2.07, 15.345], [-13.141, 2.122, 15.366], [-7.017, 4.661, 15.584], [-1.961, 4.62, 15.573], [-12.188, 4.668, 15.596], [-5.722, 0.073, 15.592], [-0.541, 0.068, 15.615], [-10.957, 0.079, 15.552], [-13.172, 12.681, 18.155], [-13.098, 8.109, 18.03], [-9.218, 10.36, 18.156], [-5.311, 12.699, 18.082], [-9.165, 5.765, 18.135], [-5.358, 8.059, 18.216], [-16.956, 10.454, 18.185], [-16.942, 5.908, 18.224], [-14.349, 10.345, 19.767], [-14.315, 5.882, 19.764], [-10.523, 8.058, 19.651], [-6.594, 10.428, 19.721], [-10.53, 12.664, 19.687], [-6.609, 5.729, 19.788], [-18.165, 8.178, 19.881], [-18.169, 12.752, 19.811], [-15.544, 12.71, 22.247], [-15.544, 8.126, 22.247], [-11.704, 10.418, 22.247], [-7.863, 12.71, 22.247], [-11.704, 5.833, 22.247], [-7.863, 8.126, 22.247], [-4.022, 10.418, 22.247], [-4.022, 5.833, 22.247], [-12.984, 12.71, 23.86], [-12.984, 8.126, 23.86], [-9.143, 10.418, 23.86], [-5.302, 12.71, 23.86], [-9.143, 5.833, 23.86], [-5.302, 8.126, 23.86], [-16.825, 10.418, 23.86], [-16.825, 5.833, 23.86], [-14.264, 10.418, 26.258], [-14.264, 5.833, 26.258], [-10.423, 8.126, 26.258], [-6.582, 10.418, 26.258], [-10.423, 12.71, 26.258], [-6.582, 5.833, 26.258], [-18.105, 8.126, 26.258], [-18.105, 12.71, 26.258], [-15.544, 12.71, 27.871], [-15.544, 8.126, 27.871], [-11.704, 10.418, 27.871], [-7.863, 12.71, 27.871], [-11.704, 5.833, 27.871], [-7.863, 8.126, 27.871], [-4.022, 10.418, 27.871], [-4.022, 5.833, 27.871]]}, "run_times": ["search of a film's placings with PET-MAD (192 atoms): 128 s on 16 vCPUs (AMD EPYC).", "r²SCAN+rVV10 relaxation of a slab, 5 runs (48 to 192 atoms): 70 to 1,221 s each on 16 vCPUs (AMD EPYC, Intel Xeon).", "r²SCAN+rVV10 levels of a slab (192 atoms): 167 s on 16 vCPUs (AMD EPYC)."]}